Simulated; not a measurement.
{"material": "CuZn(110) on B-ended ScB₂(11−21) (aluminium diboride structure)", "family": "metal films on borides", "design": {"metal": "CuZn(110)", "substrate": "ScB2(11-21):B"}, "interface": "CuZn(110) on B-ended ScB₂(11−21) (aluminium diboride structure)", "metal_structure": "caesium chloride", "model": "A clean film on a clean face, at 0 K. It is strained to a common cell with at least six of its atoms to a layer, and never to a smaller one or a multiple of that, even where the two lattices match, so it usually meets the face at many different sites. The work of adhesion is the work to part them, or twice the metal's surface energy if that is less. The contact angle follows from it by the Young–Dupré equation.", "method": "r²SCAN+rVV10 with PAW at 450 eV, in the DFT code. The learned potential PET-MAD searched for the face's reconstruction and the film's placing, and DFT relaxed the lowest that it found, with the ceramic's lower half held and the film's outer layers rigid. There is no dipole correction. Each material's crystal and surface energy, and an insulator's band edges, were calculated once beforehand, and aren't among this design's timed runs.", "check_against_measurements": {"summary": "The work of adhesion was compared with published wetting, mostly read at second hand (Samsonov 1973, Passerone 2006 and 2007, and others). Nearly all is of liquid drops, whose works were divided by 0.78, the median ratio of the liquids' measured tensions to the calculated surface energies. On 18 pairs, changes were 1.21 J/m² off, against 1.36 for predicting none. All 18 were calculated to wet fully, though 13 were measured at over 90°, perhaps on oxidised faces. Each value is then twice the metal's surface energy, whatever the substrate. With one disputed pair, Cu on TiB₂, the method is no better than predicting no change. The height is unchecked. Those pairs are all on TiB₂, ZrB₂ and HfB₂, so the other borides are unchecked, as are films of Sb, Bi and compounds.", "properties": {"work of adhesion": {"bar": "missed, with an error in a change of 1.21 J/m² where at most 0.45 was allowed, and 55% of signs right where 80% were needed", "least_change_taken_as_resolved": "1.3 J/m²"}}}, "warnings": ["This face's ending names its highest atoms, or an ionic crystal's highest cation, which needn't make up its whole outer plane.", "The film is perfectly ordered, and none of its elements is let gather at a face. Its contact angle is only formal."], "caution": "Some of these results are doubtful; see the notes after them.", "work_of_adhesion_J_per_m2": 3.22, "work_to_part_J_per_m2": 3.22, "work_to_part_before_sides_relax_J_per_m2": 4.82, "work_to_part_by_PET_MAD_J_per_m2": 2.96, "given_back_as_sides_relax_J_per_m2": {"film": 0.88, "ceramic": 0.72}, "contact_angle_degrees": 7, "metal_surface_energy_J_per_m2": 1.61, "ceramic_surface_energy_mean_of_both_faces_J_per_m2": 3.21, "first_layer_above_highest_ceramic_atom_angstrom": 1.44, "first_layer_to_nearest_ceramic_atom": {"Cu–B": {"least_angstrom": 2.05, "mean_angstrom": 2.18, "film_atoms": 7, "film_atoms_near_the_least": 7, "near_means_within_angstrom": 0.35}, "Cu–Sc": {"least_angstrom": 2.68, "mean_angstrom": 2.79, "film_atoms": 7, "film_atoms_near_the_least": 6, "near_means_within_angstrom": 0.35}, "Zn–B": {"least_angstrom": 2.12, "mean_angstrom": 2.24, "film_atoms": 7, "film_atoms_near_the_least": 7, "near_means_within_angstrom": 0.35}, "Zn–Sc": {"least_angstrom": 2.75, "mean_angstrom": 2.92, "film_atoms": 7, "film_atoms_near_the_least": 6, "near_means_within_angstrom": 0.35}}, "in_the_top_angstrom_of_a_cell_of_the_bare_face": "2 B and 1 Sc", "area_angstrom2": 83.8, "film_principal_strains": [0.0485, -0.0443], "angle_as_laid_between_film_shortest_in_plane_bond_and_face_shortest_repeat_degrees": 14.4, "k_mesh": [3, 3, 1], "crystals": ["ScB₂ is indexed in P6/mmm, with a = 3.139 Å, c = 3.518 Å, as DFT relaxed it. It started from the Crystallography Open Database's entry 1510831, which PET-MAD relaxed first.", "CuZn is indexed in Pm-3m, with a = 2.906 Å, as DFT relaxed it. It started from the Crystallography Open Database's entry 9008814, which PET-MAD relaxed first."], "structure_relaxed_by_PET_MAD": {"cell_angstrom": [[1.556, 8.885, 0.0], [-9.43, 0.0, 0.0], [0.0, 0.0, 26.842]], "elements": ["B", "B", "B", "B", "B", "B", "B", "B", "Sc", "Sc", "Sc", "Sc", "B", "B", "B", "B", "B", "B", "B", "B", "Sc", "Sc", "Sc", "Sc", "B", "B", "B", "B", "B", "B", "B", "B", "Sc", "Sc", "Sc", "Sc", "B", "B", "B", "B", "B", "B", "B", "B", "Sc", "Sc", "Sc", "Sc", "B", "B", "B", "B", "B", "B", "B", "B", "Sc", "Sc", "Sc", "Sc", "B", "B", "B", "B", "B", "B", "B", "B", "Sc", "Sc", "Sc", "Sc", "Zn", "Zn", "Zn", "Zn", "Zn", "Zn", "Zn", "Cu", "Cu", "Cu", "Cu", "Cu", "Cu", "Cu", "Zn", "Zn", "Zn", "Zn", "Zn", "Zn", "Zn", "Cu", "Cu", "Cu", "Cu", "Cu", "Cu", "Cu", "Zn", "Zn", "Zn", "Zn", "Zn", "Zn", "Zn", "Cu", "Cu", "Cu", "Cu", "Cu", "Cu", "Cu", "Zn", "Zn", "Zn", "Zn", "Zn", "Zn", "Zn", "Cu", "Cu", "Cu", "Cu", "Cu", "Cu", "Cu"], "positions_angstrom": [[0.41, 8.748, 13.311], [-2.896, 4.231, 13.285], [-4.394, 8.808, 13.261], [-7.592, 4.164, 13.31], [-1.91, 5.654, 13.332], [-4.936, 1.275, 13.288], [-6.56, 5.626, 13.381], [-0.112, 1.231, 13.282], [-2.064, 8.156, 12.711], [-5.262, 3.688, 12.606], [-6.758, 8.083, 12.723], [-0.566, 3.658, 12.638], [-0.819, 6.112, 11.958], [-3.937, 1.699, 11.896], [-5.54, 6.092, 11.948], [-8.64, 1.676, 11.869], [0.246, 7.619, 11.947], [-2.922, 3.153, 11.894], [-4.465, 7.616, 11.935], [-7.62, 3.139, 11.88], [-7.877, 5.544, 11.236], [-1.573, 1.127, 11.246], [-3.153, 5.553, 11.188], [-6.269, 1.111, 11.174], [1.303, 7.955, 10.516], [-1.846, 3.517, 10.492], [-3.404, 7.954, 10.506], [-6.556, 3.517, 10.476], [-0.794, 4.999, 10.507], [-3.92, 0.555, 10.504], [-5.514, 4.994, 10.496], [-8.639, 0.541, 10.497], [-1.058, 7.412, 9.793], [-4.198, 2.965, 9.758], [-5.778, 7.403, 9.789], [0.513, 2.963, 9.766], [0.244, 5.374, 9.064], [-2.892, 0.932, 9.064], [-4.471, 5.374, 9.064], [-7.607, 0.932, 9.064], [-8.141, 6.855, 9.064], [-1.846, 2.412, 9.064], [-3.426, 6.855, 9.064], [-6.562, 2.412, 9.064], [-6.81, 4.807, 8.363], [-0.516, 0.364, 8.363], [-2.096, 4.807, 8.363], [-5.231, 0.364, 8.363], [-2.374, 7.225, 7.606], [-5.509, 2.782, 7.606], [-7.089, 7.225, 7.606], [-0.794, 2.782, 7.606], [-1.332, 8.702, 7.607], [-4.467, 4.26, 7.607], [-6.047, 8.702, 7.607], [0.248, 4.26, 7.607], [-0.017, 6.668, 6.86], [-3.152, 2.225, 6.86], [-4.732, 6.668, 6.86], [-7.867, 2.225, 6.86], [-8.063, 4.654, 6.289], [-1.768, 0.211, 6.289], [-3.348, 4.654, 6.289], [-6.483, 0.211, 6.289], [-7.085, 6.038, 6.289], [-0.79, 1.596, 6.289], [-2.37, 6.038, 6.289], [-5.505, 1.596, 6.289], [-2.589, 8.483, 5.5], [-5.724, 4.04, 5.5], [-7.304, 8.483, 5.5], [-1.009, 4.04, 5.5], [-7.407, 14.865, 13.904], [-9.555, 10.638, 14.781], [-11.655, 6.779, 15.207], [-11.906, 11.926, 14.98], [-14.204, 8.071, 15.207], [-14.306, 13.049, 15.171], [-7.131, 9.393, 15.236], [-6.933, 6.734, 15.182], [-7.222, 12.063, 15.025], [-9.451, 8.083, 15.197], [-9.594, 13.199, 15.085], [-11.877, 9.411, 15.131], [-12.015, 15.01, 13.608], [-15.051, 10.651, 13.605], [-8.303, 7.126, 17.196], [-8.667, 12.194, 17.146], [-10.791, 8.402, 17.22], [-11.156, 13.546, 17.102], [-13.256, 9.713, 17.193], [-13.609, 14.726, 17.158], [-6.189, 10.981, 17.116], [-6.465, 13.501, 17.11], [-8.56, 9.66, 17.231], [-8.901, 14.697, 17.159], [-10.94, 10.937, 17.084], [-13.022, 7.168, 17.221], [-13.334, 12.204, 17.214], [-15.524, 8.362, 17.244], [-7.539, 14.469, 19.287], [-9.553, 10.661, 19.287], [-11.567, 6.853, 19.287], [-12.025, 11.93, 19.287], [-14.039, 8.122, 19.287], [-14.496, 13.2, 19.287], [-7.081, 9.392, 19.287], [-6.852, 6.853, 19.287], [-7.31, 11.93, 19.287], [-9.324, 8.122, 19.287], [-9.782, 13.199, 19.287], [-11.796, 9.392, 19.287], [-12.254, 14.469, 19.287], [-14.268, 10.661, 19.287], [-8.088, 7.488, 21.342], [-8.546, 12.565, 21.342], [-10.56, 8.757, 21.342], [-11.018, 13.834, 21.342], [-13.032, 10.026, 21.342], [-13.49, 15.103, 21.342], [-6.074, 11.296, 21.342], [-6.302, 13.834, 21.342], [-8.317, 10.026, 21.342], [-8.774, 15.103, 21.342], [-10.788, 11.296, 21.342], [-12.803, 7.488, 21.342], [-13.26, 12.565, 21.342], [-15.274, 8.757, 21.342]]}, "structure_relaxed_by_DFT": {"cell_angstrom": [[1.556, 8.885, 0.0], [-9.43, 0.0, 0.0], [0.0, 0.0, 26.842]], "elements": ["B", "B", "B", "B", "B", "B", "B", "B", "Sc", "Sc", "Sc", "Sc", "B", "B", "B", "B", "B", "B", "B", "B", "Sc", "Sc", "Sc", "Sc", "B", "B", "B", "B", "B", "B", "B", "B", "Sc", "Sc", "Sc", "Sc", "B", "B", "B", "B", "B", "B", "B", "B", "Sc", "Sc", "Sc", "Sc", "B", "B", "B", "B", "B", "B", "B", "B", "Sc", "Sc", "Sc", "Sc", "B", "B", "B", "B", "B", "B", "B", "B", "Sc", "Sc", "Sc", "Sc", "Zn", "Zn", "Zn", "Zn", "Zn", "Zn", "Zn", "Cu", "Cu", "Cu", "Cu", "Cu", "Cu", "Cu", "Zn", "Zn", "Zn", "Zn", "Zn", "Zn", "Zn", "Cu", "Cu", "Cu", "Cu", "Cu", "Cu", "Cu", "Zn", "Zn", "Zn", "Zn", "Zn", "Zn", "Zn", "Cu", "Cu", "Cu", "Cu", "Cu", "Cu", "Cu", "Zn", "Zn", "Zn", "Zn", "Zn", "Zn", "Zn", "Cu", "Cu", "Cu", "Cu", "Cu", "Cu", "Cu"], "positions_angstrom": [[0.389, 8.755, 13.3], [-2.921, 4.229, 13.276], [-4.42, 8.815, 13.221], [-7.613, 4.167, 13.295], [-1.932, 5.663, 13.32], [-4.945, 1.281, 13.286], [-6.567, 5.643, 13.353], [-0.118, 1.247, 13.28], [-2.08, 8.157, 12.739], [-5.277, 3.685, 12.592], [-6.767, 8.09, 12.736], [-0.582, 3.663, 12.643], [-0.836, 6.116, 11.945], [-3.958, 1.704, 11.874], [-5.552, 6.1, 11.918], [-8.647, 1.683, 11.846], [0.228, 7.629, 11.925], [-2.943, 3.162, 11.871], [-4.491, 7.629, 11.901], [-7.632, 3.148, 11.847], [-7.882, 5.541, 11.229], [-1.579, 1.126, 11.25], [-3.158, 5.555, 11.193], [-6.275, 1.114, 11.17], [1.296, 7.961, 10.505], [-1.848, 3.522, 10.486], [-3.412, 7.958, 10.5], [-6.564, 3.523, 10.467], [-0.801, 5.002, 10.5], [-3.929, 0.552, 10.498], [-5.519, 5.003, 10.483], [-8.65, 0.546, 10.488], [-1.064, 7.412, 9.792], [-4.205, 2.967, 9.756], [-5.784, 7.405, 9.779], [0.507, 2.966, 9.757], [0.244, 5.374, 9.064], [-2.892, 0.932, 9.064], [-4.471, 5.374, 9.064], [-7.607, 0.932, 9.064], [-8.141, 6.855, 9.064], [-1.846, 2.412, 9.064], [-3.426, 6.855, 9.064], [-6.562, 2.412, 9.064], [-6.81, 4.807, 8.363], [-0.516, 0.364, 8.363], [-2.096, 4.807, 8.363], [-5.231, 0.364, 8.363], [-2.374, 7.225, 7.606], [-5.509, 2.782, 7.606], [-7.089, 7.225, 7.606], [-0.794, 2.782, 7.606], [-1.332, 8.702, 7.607], [-4.467, 4.26, 7.607], [-6.047, 8.702, 7.607], [0.248, 4.26, 7.607], [-0.017, 6.668, 6.86], [-3.152, 2.225, 6.86], [-4.732, 6.668, 6.86], [-7.867, 2.225, 6.86], [-8.063, 4.654, 6.289], [-1.768, 0.211, 6.289], [-3.348, 4.654, 6.289], [-6.483, 0.211, 6.289], [-7.085, 6.038, 6.289], [-0.79, 1.596, 6.289], [-2.37, 6.038, 6.289], [-5.505, 1.596, 6.289], [-2.589, 8.483, 5.5], [-5.724, 4.04, 5.5], [-7.304, 8.483, 5.5], [-1.009, 4.04, 5.5], [-7.398, 14.903, 13.863], [-9.578, 10.616, 14.77], [-11.643, 6.745, 15.206], [-11.946, 11.898, 14.967], [-14.162, 8.102, 15.194], [-14.353, 13.017, 15.168], [-7.127, 9.386, 15.232], [-6.882, 6.732, 15.156], [-7.257, 12.022, 15.011], [-9.445, 8.081, 15.19], [-9.635, 13.157, 15.082], [-11.848, 9.396, 15.135], [-12.061, 15.023, 13.606], [-15.096, 10.682, 13.584], [-8.27, 7.131, 17.168], [-8.657, 12.196, 17.126], [-10.772, 8.398, 17.206], [-11.139, 13.562, 17.092], [-13.233, 9.732, 17.179], [-13.602, 14.726, 17.137], [-6.173, 10.99, 17.098], [-6.466, 13.504, 17.09], [-8.553, 9.662, 17.21], [-8.866, 14.692, 17.111], [-10.918, 10.947, 17.069], [-13.014, 7.183, 17.197], [-13.308, 12.222, 17.193], [-15.495, 8.374, 17.217], [-7.522, 14.473, 19.246], [-9.536, 10.665, 19.246], [-11.55, 6.857, 19.246], [-12.008, 11.934, 19.246], [-14.022, 8.126, 19.246], [-14.479, 13.204, 19.246], [-7.064, 9.396, 19.246], [-6.835, 6.857, 19.246], [-7.292, 11.934, 19.246], [-9.306, 8.126, 19.246], [-9.764, 13.204, 19.246], [-11.778, 9.396, 19.246], [-12.236, 14.473, 19.246], [-14.25, 10.665, 19.246], [-8.071, 7.492, 21.301], [-8.528, 12.569, 21.301], [-10.543, 8.761, 21.301], [-11.0, 13.838, 21.301], [-13.014, 10.03, 21.301], [-13.472, 15.108, 21.301], [-6.057, 11.3, 21.301], [-6.285, 13.838, 21.301], [-8.3, 10.03, 21.301], [-8.757, 15.108, 21.301], [-10.771, 11.3, 21.301], [-12.786, 7.492, 21.301], [-13.243, 12.569, 21.301], [-15.257, 8.761, 21.301]]}, "notes_on_the_results": {"warnings": ["The first layer has been pulled out of shape. For 1 of its 7 Zn and 2 of its 7 Cu, the nearest atom of the film's other layers is 3.55 to 3.79 Å away, against 2.48 Å as it was laid. Parting the film just behind that layer wasn't calculated.", "The ceramic's top, from which the height is taken, is at its highest B, and 0.26 Å above the bare face's. Of the atoms in its outer 1 Å, 8 of 8 B have risen by 0.13 to 0.26 Å and 2 of 4 Sc have sunk by 0.13 to 0.18 Å. The rest have kept their heights within 0.1 Å.", "In every placing that PET-MAD tried, some atom left its layer, so this interface is not abrupt."]}, "run_times": ["search of a film's placings with PET-MAD (128 atoms): 183 s on 16 vCPUs (AMD EPYC).", "r²SCAN+rVV10 relaxation of a slab, 5 runs (56 to 128 atoms): 58 to 913 s each on 16 vCPUs (AMD EPYC)."]}